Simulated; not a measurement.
{"formula": "CaLaMg4Pt2", "space_group": "Amm2", "property": "Bader charges", "method": {"name": "r²SCAN, with Bader's analysis of the density", "program": "our DFT code", "known_error": "In our tests on over 100 crystals, our DFT code's and VASP's mean charges of an element differed by 0.01 e in the median, and by about 0.3 e at most, in perchlorates, where our DFT code's match a calculation with all the electrons."}, "notes": ["Sites are numbered by element in the order of the structure's list, and are given only where an element's atoms differ by 0.05 e or more.", "A Bader charge is not an oxidation state: in a salt it's usually smaller, and in an alloy it also counts how the atoms share the space.", "Our own script averages the atoms' charges, and gives any maximum of the density on a bond between two like atoms of a non-metal or metalloid to those atoms.", "Electrons between the atoms, as in an electride, count as an atom's unless the density has a maximum there.", "The values leave out spin–orbit coupling."], "values": {"mean_charges_e": {"Ca": 1.33, "La": 1.22, "Mg": 1.05, "Pt": -3.38}, "charges_of_unlike_sites_e": {"Mg1": 1.1, "Mg2": 1.0, "Pt1": -3.56, "Pt2": -3.21}, "mean_basin_volumes_Å3": {"Ca": 15.5, "La": 26.4, "Mg": 12.6, "Pt": 46.1}}, "structure": {"cell": {"a": 8.276, "b": 4.255, "c": 10.486}, "sites": [["Ca", "2a", 0, 0, 0], ["La", "2b", 0.5, 0, 0.1166], ["Mg", "4c", 0.1871, 0, 0.716], ["Mg", "4c", 0.3007, 0, 0.4003], ["Pt", "2a", 0, 0, 0.2857], ["Pt", "2b", 0.5, 0, 0.8287]], "relaxed_in": "r²SCAN", "starting_structure": "a calculated one from the Open Quantum Materials Database"}, "ground_state": {"method": "r²SCAN", "program": "our DFT code", "energy_above_hull_meV_per_atom": 7, "magnetic_order": "none"}, "run_times": {"this_property": ["Our DFT code, r²SCAN single point with Bader charges (8 atoms, 480 k-points): 41 s on 4 vCPUs (AMD EPYC)."]}}